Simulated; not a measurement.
{"formula": "DyIr2Si2", "space_group": "P4/nmm", "property": "orbital make-up of the electronic states", "method": {"name": "r²SCAN, with Löwdin's projections of the states", "program": "our DFT code", "known_error": "In our tests on 61 crystals, our DFT code and VASP agreed within 0.05 eV on a centre and 1 point on a share nine times in ten, but another choice of orbitals often changes a share by 10 to 60% of itself, and typically moves a centre by 0.1 eV, or by 0.3 for an early metal's d and 0.7 for a metal's p."}, "notes": ["Our DFT code projects the states on free atoms' orbitals, made orthogonal by Löwdin's method, and our own script averages over energy, so counts and shares are approximate.", "A shell's centre is the mean energy of the middle 80% of its filled states, over all its element's atoms, and its marks are the means around their 10% and 90% points. Its count includes its share of the bonds, so a formally empty shell has one too.", "Energies are from the Fermi level, and states are counted down to −12 eV, or −17 for Dy 5d and Si 3p. A shell may have gaps between its marks, so its centre is a mean and needn't be a level. Weight in a distant band can pull a mark far out, and the centre too.", "Densities of states are of both spins, and are converged to about 5%, except beside narrow peaks and in dips. Those at the Fermi level are averaged over about 0.1 eV, so beside a steep edge they take in its tail.", "The rest of the states lies in shells that aren't named, such as most elements' outer s, or in no orbital, as between the atoms. Most metals' empty p shells aren't projected on, so their neighbours' counts and shares take in part of that weight.", "The d shell of Dy is wide enough to take in part of the neighbours' states, so its weight in the filled states and at the Fermi level can be too high.", "These states are calculated without spin–orbit coupling, which would split Ir 5d.", "The remaining notes are on the crystal's structure and ground state.", "A real form can lie above another if it is made at high pressure or temperature. DFT can also misrank two forms, as r²SCAN puts rutile above anatase, and hcp Co above bcc.", "Dy is calculated as trivalent, with its 4f electrons held in the core, so their moment and levels are left out. Its PAW file is pslibrary's, regenerated with an added f projector that was set by agreement with VASP.", "The ground state's values with spin–orbit coupling are our DFT code's without it, plus the changes that VASP finds in r²SCAN, since our DFT code can't add it with our PAW files that hold 4f electrons in the core."], "caution": "The crystal's structure or ground state is in some doubt; see the notes after the results.", "values": {"filled_shells": {"Dy 5d": {"electrons_per_atom": 2.1, "centre_eV": -3.06, "lower_mark_eV": -8.2, "upper_mark_eV": -0.3}, "Ir 5d": {"electrons_per_atom": 8.1, "centre_eV": -3.52, "lower_mark_eV": -6.1, "upper_mark_eV": -1.5}, "Si 3p": {"electrons_per_atom": 2.8, "centre_eV": -4.36, "lower_mark_eV": -7.3, "upper_mark_eV": -0.8}}, "states_at_the_fermi_level_per_eV_per_atom": 0.43, "mean_states_per_eV_per_atom_in_ranges_from_the_fermi_level": {"−1.5 to 0 eV": 0.48, "−0.3 to 0 eV": 0.51, "0 to 0.3 eV": 0.37, "0 to 1.5 eV": 0.37}, "shares_at_the_fermi_level_percent": {"Ir 5d": 32, "Dy 5d": 29, "Si 3p": 28, "the rest": 11}, "states_at_the_fermi_level_per_eV_per_atom_of_its_element": {"Dy 5d": 0.62, "Ir 5d": 0.35, "Si 3p": 0.3}}, "structure": {"origin_choice": 2, "cell": {"a": 4.105, "c": 9.796}, "sites": [["Dy", "2c", 0.25, 0.25, 0.2541], ["Ir", "2a", 0.75, 0.25, 0], ["Ir", "2c", 0.25, 0.25, 0.629], ["Si", "2b", 0.75, 0.25, 0.5], ["Si", "2c", 0.25, 0.25, 0.8694]], "relaxed_in": "r²SCAN", "starting_structure": "a calculated one from the Materials Project"}, "ground_state": {"method": "r²SCAN", "program": "our DFT code", "energy_above_hull_meV_per_atom": 29, "magnetic_order_without_4f_moments": "none"}, "notes_on_the_results": {"notes": ["Within 1.5 eV of the Fermi level the density of states, per eV and atom and averaged over about 0.1 eV, is highest (0.55) at −0.40 eV. Within 1.5 eV of the Fermi level it is lowest (0.30) at +0.50 eV.", "The remaining notes are on the crystal's structure and ground state.", "The crystal lies 29 meV per atom above another structure of this formula, one from the Materials Project in space group I4/mmm."]}, "run_times": {"this_property": ["Our DFT code, r²SCAN single point with density of states (10 atoms, 324 k-points, 1,792-point k-mesh for the density of states): 17 s on 16 vCPUs (AMD EPYC)."]}}